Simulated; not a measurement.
{"formula": "SnO", "space_group": "P4/nmm", "property": "surface energy and work function", "of": {"face": "(1 0 3)", "termination": "Sn, with O at 0.32 Å beneath it as cut"}, "method": {"name": "r²SCAN+rVV10 on a slab", "program": "dft", "known_error": "In our r²SCAN tests, work functions were 0.2 eV too low on average and up to 0.7 (37 faces of 16 crystals), and five elements' mean surface energies within 21% of measurement; compounds' are untested."}, "notes": ["The surface stress is rough: in our test on one face of a metal, it went from 0.8 to 1.9 N/m with the mesh and the thickness.", "Layers, chains or molecules can stay where the learned potential left them, with forces under the limit, so the outer atoms' moves are unsure.", "The cut parts a slightly buckled plane of atoms, and a face that ends in the whole plane can have very different values.", "The cut breaks 4.3 Sn–O (2.22 Å) bonds per nm², for the two new faces together.", "The slab is bare and stoichiometric. A learned potential (PET-OMat) chose its cut and starting positions, from which r²SCAN+rVV10 relaxed it. A reconstruction may have been missed, and no other thickness was tried.", "The values leave out spin–orbit coupling."], "caution": "Some of these results are doubtful; see the notes after them.", "values": {"surface_energy_J_per_m2": 0.45, "work_function_eV": null, "tensile_surface_stress_averaged_over_directions_N_per_m": 0.2, "outer_atoms_move_out_from_slab_middle_A": {"Sn": 0.06}}, "structure": {"origin_choice": 2, "cell": {"a": 3.794, "c": 4.768}, "sites": [["Sn", "2c", 0.25, 0.25, 0.2403], ["O", "2a", 0.75, 0.25, 0]], "relaxed_in": "r²SCAN+rVV10", "starting_structure": "a measured one from the Crystallography Open Database", "slab": {"atoms": 28, "thickness_A": 10.3, "surface_cell": {"a": 3.79, "b": 12.34, "gamma": 90.0}}}, "ground_state": {"method": "r²SCAN+rVV10", "program": "dft", "energy_above_hull_meV_per_atom": 39, "magnetic_order": "none"}, "notes_on_the_results": {"notes": ["The crystal has next to no gap, but the slab has one of 0.97 eV, and its Fermi level is taken at the middle of that. So its levels are unreliable, and aren't given as values.", "The remaining notes are on the crystal's structure and ground state.", "Only estimates put some other structures of this formula higher, so one may still be lower. They rest partly on a stored DFT result in the DFT code's r²SCAN+rVV10, and partly on structures that a learned potential relaxed, and DFT didn't.", "The ground state's bands, in r²SCAN+rVV10, touch or overlap only slightly, and that functional can close a real gap."]}, "run_times": {"this_property": ["The learned potential PET-OMat, first guess at the structure, which DFT may not use (4 atoms): 10 s on 4 vCPUs (AMD EPYC).", "The learned potential PET-OMat, screening and relaxations of candidate slabs, 3 runs (at most 128 atoms): from 28 s (1 face) to 94 s (12 faces) on 16 vCPUs (AMD EPYC), summing to 2.5 min.", "r²SCAN+rVV10 relaxation in a fixed cell, 3 runs (cell with vacuum): from 16 s (12 atoms, 100 k-points, 4 steps) to 2.6 min (28 atoms, 30 k-points, 7 steps) on 16 vCPUs (AMD EPYC), summing to 5.2 min.", "r²SCAN+rVV10 single point, 4 runs: from 7 s (4 atoms, 3,150 k-points) to 18 s (4 atoms, 3,465 k-points) on 4 vCPUs (AMD EPYC), summing to 57 s.", "r²SCAN+rVV10 single point, 2 runs (28 atoms, cell with vacuum): 74 s (105 k-points) and 83 s (75 k-points) on 16 vCPUs (AMD EPYC).", "r²SCAN+rVV10 single point with band energies, 3 runs (cell with vacuum): from 13 s (12 atoms, 225 k-points, bands at 23 k-points) to 68 s (28 atoms, 75 k-points, bands at 21 k-points) on 16 vCPUs, summing to 2.1 min.", "Together these used 3.4 vCPU-hours.", "These runs were for 3 cuts of its faces together."]}}